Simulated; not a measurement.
{"fragment": "AlHCl2", "formula": "AlHCl2", "face": "RuAl(110)", "about": "Part of a network of reactions for the thermal atomic layer deposition of RuAl on itself. The slab was cut from the crystal at rev-vdW-DF2's lattice (a = 2.993 Å), and is 6.3 Å thick, with its lowest 50% of atoms held and Al and Ru outermost. In rev-vdW-DF2 its surface energy is 42% above that of the lowest face that was tried, (100), at chemical potentials midway between those of the film's equilibria with its two neighbouring solids. In rev-vdW-DF2's tests of this slab with Cl, CO and an adatom, a finer k-mesh than the energies' moved an energy of adsorption by up to 0.007 eV (0.4%), a wider cell (where the site was the same) by 0.01 eV (0.6%), and more held layers by 0.05 eV (2.7%), where the percentages are of those energies' mean size. The clean slab has no moment in rev-vdW-DF2, but r²SCAN+rVV10 has a magnetic state that is 1 meV an atom lower, which isn't used.", "method": "Plane-wave PAW DFT. rev-vdW-DF2 made the structures and vibrations, from starts that learned potentials proposed, and r²SCAN+rVV10, optB88-vdW and RPBE are single points on those structures. optB88-vdW is close kin to rev-vdW-DF2, so their agreement shows little, and RPBE has no dispersion, so it binds large fragments too weakly. A star marks what is adsorbed. Each fragment is alone in its cell on a clean face, where a film that grows is crowded and rough. Energies are electronic, with no zero-point energy unless they say so. The slab is Al32Ru32, with its lowest 32 atoms held, in a cell of 1.01 nm² by 22.5 Å, with a dipole correction. Its k-mesh is 2×2 shifted for structures and 3×3 for energies, which are extrapolated from a Gaussian smearing of 0.2 eV. Each energy had a search for lower electronic states. rev-vdW-DF2's also tested for a magnet, and the other methods have spin only where it found one. Free molecules and solids were relaxed in rev-vdW-DF2 too, in cells and meshes of their own, and each method has one cutoff for them and the slab. Atoms count as bonded within 1.22 times the sum of their covalent radii plus 0.1 Å, and hollows of different stacking aren't told apart. Wavenumbers are with the slab held still, so by the reduced mass the stretch of a bond to one of its atoms is too low, by up to about half where that atom is much the lighter.", "search": "The learned potential PET-MAD relaxed 112 starts, which were made by docking it at random sites. It then tried 64 changes to the lowest. Another learned potential relaxed 144 more starts. DFT relaxed 2 of the proposed structures.", "known_errors": ["Against 9 binding energies of H, O and small molecules on Ru, Rh and Ir, derived from measurements, the mean absolute error was 0.33 eV (29% of the mean size) in rev-vdW-DF2, 0.49 (43%) in r²SCAN+rVV10, 0.33 (29%) in optB88-vdW and 0.29 (25%) in RPBE. In rev-vdW-DF2, all of them were too strong. RPBE's error is mostly that of NH₃ and two alkanes, which it binds too weakly or not at all. In rev-vdW-DF2, 7 differences between them of over 0.2 eV (0.61 on average) were 25% off, and 100% had the right sign. So rev-vdW-DF2 missed our pass mark (0.2 eV and 25%, with differences under 50% off and 85% right in sign). Trends between faces are barely tested. No measured case had a halogen, a precursor or a large ligand, or was on Mo or a compound.", "In all 26 whole reactions that were checked against tabulated enthalpies (of metal halides, carbonyls and RuO₄), all four methods put the way from the gaseous precursor to the film too far uphill, by a mean 1.6 to 1.9 eV a molecule (47% to 57% of the mean size). Their spread doesn't show this error, and how it's shared among the steps is unknown.", "A random 75 early fragments were searched again, about three times as hard and from another seed. In rev-vdW-DF2 that found a state over 0.1 eV lower (3% of a mean formation energy) in 6 of them, by at most 0.8 eV. The larger ones among them had had about 50 to 65 starts on PET-MAD, where later ones have 112."], "first_starts_that_became_something_else_on_PET-MAD": {"AlHCl* + Cl*": 29, "AlCl2* + H*": 15, "AlH* + 2 Cl*": 1, "Al* + 2 Cl* + H*": 1, "others": 1}, "adsorption_energy_eV": {"reaction": "AlHCl2(g) → AlHCl2*", "rev-vdW-DF2": -2.92, "r²SCAN+rVV10": -3.31, "optB88-vdW": -2.83, "RPBE": -2.13, "range": "1.18 eV, 42% of their mean size (0.48 eV without RPBE)", "signs": "agree"}, "formation_energy_eV": {"reaction": "Al(solid) + 2 HCl(g) → AlHCl2* + 0.5 H2(g)", "rev-vdW-DF2": -4.59, "r²SCAN+rVV10": -4.98, "optB88-vdW": -4.74, "RPBE": -3.76, "range": "1.22 eV, 27% of their mean size (0.39 eV without RPBE)", "signs": "agree"}, "desorption": {"about": "Whole, by detailed balance with an ideal gas, assuming that every collision sticks with no barrier, on 15 sites a nm². It may react sooner. The adsorbate's atoms vibrate harmonically on a rigid slab, with imaginary modes and those under 50 cm⁻¹ raised to that, which understates the entropy of what is loosely bound.", "°C": [200, 300, 400], "rev-vdW-DF2_zero_point_change_on_adsorbing_eV": 0.01, "free_energy_of_adsorption_at_10_Pa_eV": {"rev-vdW-DF2": [-1.65, -1.4, -1.15], "r²SCAN+rVV10": [-2.04, -1.79, -1.54], "optB88-vdW": [-1.57, -1.31, -1.06], "RPBE": [-0.87, -0.61, -0.36]}, "log10_rate_constant_per_s": {"rev-vdW-DF2": [-13.7, -8.5, -4.8], "r²SCAN+rVV10": [-17.8, -11.9, -7.7], "optB88-vdW": [-12.8, -7.7, -4.1], "RPBE": [-5.3, -1.5, 1.1], "range": [12.5, 10.4, 8.8], "range_without_RPBE": [5.0, 4.2, 3.6]}}, "in_rev-vdW-DF2": {"bonded": "Al to 1 Al and 2 Ru; Cl to 1 Ru; H to 1 Ru", "bonds_to_the_slab_Å": {"Al1–Ru(s)": [2.42, 2.71], "Al1–Al(s)": [2.76], "Cl2–Ru(s)": [2.6], "H4–Ru(s)": [1.69]}, "own_bonds_Å": {"Al1–Cl2": 2.22, "Al1–Cl3": 2.12, "Al1–H4": 1.91}, "bader_charge_e": 0.13, "bader_charges_e": {"Al1": 2.05, "Cl2": -0.72, "Cl3": -0.8, "H4": -0.39}, "work_function_eV": {"clean": 4.91, "with_it": 5.37}, "d_band_centre_of_the_bonded_atoms_when_clean_eV": -0.83, "largest_move_of_a_slab_atom_Å": 0.16, "wavenumbers_cm-1": "36 41 73 105 159 175 229 312 395 510 722 1675", "structure_Å": "Al1 0.00 0.00 2.10; Cl2 -0.18 -2.15 2.62; Cl3 -0.90 1.09 3.68; H4 1.64 0.91 1.71; Al(s) -1.52 0.76 -0.08; Ru(s) 1.12 0.80 0.10; Ru(s) -0.70 -1.71 0.11"}, "doubts": ["Some of these results are doubtful; see the notes after them."], "notes_on_the_results": {"doubts": ["In DFT 1 of its 2 starts didn't stay whole, and the lowest of those became AlHCl* + Cl*, so this minimum may be a high and short-lived one, whose energy is no guide to how strongly the face binds it."]}, "run_times": ["a search for a fragment's poses with the learned potential PET-MAD (68 atoms): 360 s on 16 vCPUs (AMD EPYC).", "relaxations with a learned potential, and not DFT (68 atoms): 7 s on one shared H100.", "rev-vdW-DF2 relaxation of a slab, 3 runs (64 to 68 atoms): 22 to 172 s each on 16 vCPUs (AMD EPYC, Intel Xeon).", "rev-vdW-DF2 single point on a slab, with a search for lower electronic states, 3 runs (64 to 68 atoms): 40 to 566 s each on 16 vCPUs (AMD EPYC, Intel Xeon).", "r²SCAN+rVV10 single point on a slab, with a search for lower electronic states, 2 runs (64 to 68 atoms): 60 to 86 s each on 16 vCPUs (AMD EPYC).", "optB88-vdW single point on a slab, with a search for lower electronic states, 2 runs (64 to 68 atoms): 59 to 61 s each on 16 vCPUs (Intel Xeon).", "RPBE single point on a slab, with a search for lower electronic states, 2 runs (64 to 68 atoms): 22 to 41 s each on 16 vCPUs (Intel Xeon).", "rev-vdW-DF2 force constants of an adsorbate by finite differences in the DFT code (68 atoms): 355 s on 16 vCPUs (Intel Xeon)."]}